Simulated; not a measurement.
{"material": "Au₃In on ZnO(0001)", "family": "contacts to zinc oxide and gallium oxide", "design": {"semiconductor": "ZnO", "face": "(0001)", "contact": "Au3In"}, "name": "Au₃In on ZnO(0001)", "semiconductor": "ZnO", "semiconductor_face": "(0001)", "contact": "Au3In", "contact_structure": "relaxed from COD 1510500", "contact_space_group": "Pmmn", "spin": "none, so any magnetic order is left out", "terminating_element": null, "segregated_element": null, "method": "Periodic cells of alternating semiconductor and contact, each with two interfaces and its own orientation of the contact, which takes the strain. The learned potential PET-MAD chose each cell's endings and arrangement. Our DFT code then relaxed all but the semiconductor's middle in r²SCAN (PAW, 480 eV). A barrier joins r²SCAN's Fermi level to the bulk's HSE06 band edges through the electrostatic potential in that middle, with spin–orbit coupling in the valence edge. It is the named face's, and the interface energy is the mean of that face's and the opposite one's. The interface energy is against the bulk semiconductor and the strained contact, whose strain energy is the learned potential's, at the chemical potentials given, which are in the middle of any range that is left free, and against the pure element for any added atoms. That with no reservoir has each cell at the potentials that favour it least, of those that the two crystals allow. A relaxation has settled once its forces are under 0.12 eV/Å and the next step promises under 0.03 eV, or once they are under 0.35 eV/Å and two steps have gained under 0.03 eV.", "check_against_measurements": {"summary": "This method failed its comparison with measurements on such contacts. Against published electron barriers of 28 contacts on ZnO and β-Ga₂O₃, it was 0.57 eV off (root mean square), and 0.28 eV too low on average. The difference between two contacts was 0.75 eV off, which is worse than the 0.25 eV of predicting none, as it makes barriers vary with the metal far more than measured ones do. Compounds and interface energies are unchecked. That comparison came before the search was made to favour stoichiometric faces, and a rerun of most of its cases was still worse than predicting none. The calculated gaps of ZnO and β-Ga₂O₃ are only 2.50 and 4.19 eV, against a measured 3.35 (as quoted in Allen's thesis, University of Canterbury, 2008) and 4.88 (as quoted by Mock et al., Physical Review B 96, 245205, 2017), so hole barriers are probably too low. So these values are this method's, and aren't known to be a real contact's.", "properties": {}}, "notes": ["on this polar face the barrier is rough, as the potential's slope in the semiconductor's middle is followed in a straight line to the face", "every interface is clean and at 0 K; the search lets the outer 3 to 4 Å of each crystal mix, which for a reactive metal can take up most or all of the contact, as that may be only 11 Å thick", "the search is short and can miss the lowest arrangement, and the barriers have no image lowering or band bending", "the k-mesh is shifted to leave out the zone's centre, so states at a band's very edge aren't sampled; a negative barrier means that the Fermi level lies in the band, and its size is rough", "VASP supplied the band edges' small steps from the k-mesh to the true extrema, and the spin–orbit shift", "in choosing the cells, any more or less O than a stoichiometric face has was priced at whichever end of the semiconductor's range of chemical potentials favours it least", "the search could add or remove outer atoms, so the element that meets the contact needn't be the one that usually ends this face"], "caution": "Some of these results are doubtful; see the notes after them.", "electron_barrier_eV": -0.14, "hole_barrier_eV": 2.63, "hse06_band_gap_eV": 2.5, "interface_energy_J_per_m2": 0.52, "interface_energy_with_no_reservoir_J_per_m2": 0.56, "values_are": "means over the cells", "cells_without_a_result": 0, "barrier_standard_error_eV": 0.19, "barrier_standard_error_is": "from the 0.27 eV by which such a contact's cells usually scatter", "chemical_potentials_against_the_elements_eV": {"Zn": -1.64, "O": -1.64, "Au": -0.1, "In": -0.29}, "cells": [{"contact_face": "(001)", "contact_strains_percent": [2.7, -7.0], "area_angstrom2": 54.5, "formula": "Au30In11O54Zn54", "electron_barrier_eV": -0.19, "hole_barrier_eV": 2.69, "interface_energy_J_per_m2": 0.63, "rough_electron_barrier_at_the_opposite_face_eV": 0.72, "k_mesh": [6, 4, 1], "largest_force_eV_per_angstrom": 0.111, "relaxation_settled": true, "thickest_mixed_layer_angstrom": 0.0, "contact_atoms": 41, "contact_atoms_over_3.6_angstrom_from_the_semiconductors": 27, "structure_from_the_learned_potential": {"lattice_angstrom": [[0.0, 5.61, 0.0], [-9.716, 0.0, 0.0], [1.784, 1.567, 38.583]], "species": ["Au", "Au", "Au", "Au", "Au", "Au", "In", "In", "In", "O", "O", "O", "O", "O", "O", "Zn", "Zn", "Zn", "Zn", "Zn", "Zn", "O", "O", "O", "O", "O", "O", "Zn", "Zn", "Zn", "Zn", "Zn", "Zn", "O", "O", "O", "O", "O", "O", "Zn", "Zn", "Zn", "Zn", "Zn", "Zn", "O", "O", "O", "O", "O", "O", "Zn", "Zn", "Zn", "Zn", "Zn", "Zn", "O", "O", "O", "O", "O", "O", "Zn", "Zn", "Zn", "Zn", "Zn", "Zn", "O", "O", "O", "O", "O", "O", "Zn", "Zn", "Zn", "Zn", "Zn", "Zn", "O", "O", "O", "O", "O", "O", "Zn", "Zn", "Zn", "Zn", "Zn", "Zn", "O", "O", "O", "O", "O", "O", "Zn", "Zn", "Zn", "Zn", "Zn", "Zn", "O", "O", "O", "O", "O", "Zn", "O", "Zn", "Zn", "Zn", "Zn", "Zn", "Au", "Au", "Au", "Au", "Au", "Au", "In", "In", "In", "In", "Au", "Au", "Au", "Au", "Au", "Au", "Au", "Au", "Au", "Au", "Au", "Au", "In", "In", "In", "In", "Au", "Au", "Au", "Au", "Au", "Au"], "cartesian_positions_angstrom": [[-5.903, 4.603, -14.48], [-1.431, 1.689, -13.949], [-1.558, 4.44, -14.044], [-6.583, 1.57, -13.968], [-8.769, 3.275, -13.858], [-3.956, 2.787, -13.851], [-3.725, 0.178, -13.012], [-9.014, 0.306, -12.968], [-6.517, 3.584, -12.078], [-3.318, 0.044, -10.888], [-9.606, 0.075, -10.869], [-6.483, 5.382, -10.714], [-5.012, 2.805, -10.686], [-7.95, 2.808, -10.631], [-1.623, 2.864, -10.7], [-1.596, 4.737, -10.309], [-3.241, 1.964, -10.245], [-9.726, 1.972, -10.217], [-6.469, 1.607, -9.991], [-4.758, 4.659, -9.977], [-8.196, 4.674, -9.94], [-1.612, 4.736, -8.273], [-3.248, 1.88, -8.226], [-9.707, 1.882, -8.204], [-6.471, 1.802, -8.058], [-4.824, 4.666, -8.055], [-8.121, 4.668, -8.024], [-1.623, 2.854, -7.632], [-4.837, 2.764, -7.493], [-8.109, 2.759, -7.488], [-3.185, 0.043, -7.522], [-0.05, 0.044, -7.505], [-6.467, 5.55, -7.418], [-6.474, -0.012, -5.471], [-8.102, 2.797, -5.519], [-3.224, 0.011, -5.549], [-4.849, 2.799, -5.524], [-0.014, 0.011, -5.536], [-1.62, 2.819, -5.616], [-8.118, 4.67, -4.902], [-0.024, 1.882, -4.91], [-4.832, 4.671, -4.901], [-6.475, 1.875, -4.896], [-1.621, 4.662, -4.909], [-3.214, 1.879, -4.911], [-8.097, 4.675, -2.929], [0.0, 1.87, -2.929], [-4.858, 4.675, -2.929], [-6.478, 1.87, -2.929], [-1.619, 4.675, -2.929], [-3.239, 1.87, -2.929], [-6.478, 0.0, -2.296], [-8.097, 2.805, -2.296], [-3.239, 0.0, -2.296], [-4.858, 2.805, -2.296], [0.0, 0.0, -2.296], [-1.619, 2.805, -2.296], [-6.478, 0.0, -0.316], [-8.097, 2.805, -0.316], [-3.239, 0.0, -0.316], [-4.858, 2.805, -0.316], [0.0, 0.0, -0.316], [-1.619, 2.805, -0.316], [-8.097, 4.675, 0.316], [0.0, 1.87, 0.316], [-4.858, 4.675, 0.316], [-6.478, 1.87, 0.316], [-1.619, 4.675, 0.316], [-3.239, 1.87, 0.316], [-8.097, 4.675, 2.296], [0.0, 1.87, 2.296], [-4.858, 4.675, 2.296], [-6.478, 1.87, 2.296], [-1.619, 4.675, 2.296], [-3.239, 1.87, 2.296], [-6.478, 0.0, 2.929], [-8.097, 2.805, 2.929], [-3.239, 0.0, 2.929], [-4.858, 2.805, 2.929], [0.0, 0.0, 2.929], [-1.619, 2.805, 2.929], [-6.478, 0.004, 4.918], [-8.1, 2.8, 4.922], [-3.23, 0.0, 4.917], [-4.857, 2.8, 4.922], [-0.011, 0.0, 4.917], [-1.62, 2.809, 4.916], [-8.106, 4.677, 5.5], [-0.011, 1.866, 5.524], [-4.852, 4.677, 5.5], [-6.479, 1.871, 5.527], [-1.621, 4.668, 5.544], [-3.231, 1.866, 5.524], [-4.848, 4.684, 7.493], [-8.109, 4.684, 7.493], [-3.224, 1.863, 7.522], [-0.018, 1.863, 7.521], [-1.621, 4.654, 7.545], [-6.479, 1.878, 7.537], [-8.127, 2.821, 8.068], [-4.832, 2.821, 8.069], [-6.479, 5.586, 8.07], [-3.237, -0.003, 8.126], [-0.006, -0.003, 8.125], [-1.622, 2.791, 8.17], [-8.113, 2.83, 10.077], [-4.849, 2.83, 10.079], [-6.481, 5.599, 10.077], [-3.243, -0.005, 10.119], [-9.719, -0.004, 10.118], [-6.482, 1.877, 10.44], [-1.624, 2.765, 10.185], [-1.624, 4.66, 10.764], [-9.69, 1.859, 10.812], [-3.276, 1.858, 10.813], [-4.868, 4.684, 10.825], [-8.096, 4.683, 10.822], [-3.996, 3.295, 13.107], [-8.872, 0.526, 13.095], [-8.966, 3.296, 13.103], [-4.093, 0.526, 13.101], [-6.481, 4.61, 13.086], [-1.624, 4.775, 13.367], [-6.483, 1.869, 13.793], [-1.626, 1.932, 13.842], [-4.086, 4.702, 15.748], [-8.937, 4.696, 15.73], [-8.94, 1.887, 16.245], [-4.08, 1.904, 16.225], [-1.648, 3.296, 16.405], [-6.516, 3.3, 16.315], [-1.653, 0.477, 16.342], [-6.509, 0.487, 16.323], [-4.063, 3.302, 18.835], [-8.938, 3.322, 18.829], [-4.082, 0.522, 18.789], [-8.921, 0.537, 18.847], [-1.639, 4.739, 18.945], [-6.502, 4.707, 18.898], [-1.638, 1.914, 19.597], [-6.509, 1.919, 19.59], [-4.01, 4.901, 21.337], [-8.862, 4.819, 21.386], [-4.001, 2.192, 21.811], [-8.856, 1.957, 22.04], [-1.513, 3.449, 22.051], [-6.494, 3.477, 22.106], [-1.644, 0.62, 22.26], [-6.391, 0.651, 22.209]]}, "structure_relaxed_in_r2scan": {"lattice_angstrom": [[0.0, 5.61, 0.0], [-9.716, 0.0, 0.0], [1.186, 1.892, 38.657]], "species": ["Au", "Au", "Au", "Au", "Au", "Au", "In", "In", "In", "O", "O", "O", "O", "O", "O", "Zn", "Zn", "Zn", "Zn", "Zn", "Zn", "O", "O", "O", "O", "O", "O", "Zn", "Zn", "Zn", "Zn", "Zn", "Zn", "O", "O", "O", "O", "O", "O", "Zn", "Zn", "Zn", "Zn", "Zn", "Zn", "O", "O", "O", "O", "O", "O", "Zn", "Zn", "Zn", "Zn", "Zn", "Zn", "O", "O", "O", "O", "O", "O", "Zn", "Zn", "Zn", "Zn", "Zn", "Zn", "O", "O", "O", "O", "O", "O", "Zn", "Zn", "Zn", "Zn", "Zn", "Zn", "O", "O", "O", "O", "O", "O", "Zn", "Zn", "Zn", "Zn", "Zn", "Zn", "O", "O", "O", "O", "O", "O", "Zn", "Zn", "Zn", "Zn", "Zn", "Zn", "O", "O", "O", "O", "O", "Zn", "O", "Zn", "Zn", "Zn", "Zn", "Zn", "Au", "Au", "Au", "Au", "Au", "Au", "In", "In", "In", "In", "Au", "Au", "Au", "Au", "Au", "Au", "Au", "Au", "Au", "Au", "Au", "Au", "In", "In", "In", "In", "Au", "Au", "Au", "Au", "Au", "Au"], "cartesian_positions_angstrom": [[-5.999, 4.61, -14.426], [-1.507, 1.592, -13.979], [-1.565, 4.374, -13.971], [-6.542, 1.593, -13.941], [-8.83, 3.119, -13.571], [-3.965, 2.855, -13.639], [-3.758, 0.151, -13.065], [-9.015, 0.249, -13.043], [-6.504, 3.59, -12.01], [-3.333, 0.057, -10.89], [-9.609, 0.079, -10.882], [-6.483, 5.364, -10.661], [-5.031, 2.818, -10.617], [-7.941, 2.814, -10.565], [-1.623, 2.873, -10.646], [-1.606, 4.761, -10.355], [-3.248, 1.96, -10.261], [-9.723, 1.962, -10.226], [-6.476, 1.59, -9.955], [-4.732, 4.681, -9.94], [-8.23, 4.689, -9.922], [-1.619, 4.748, -8.282], [-3.26, 1.882, -8.222], [-9.707, 1.881, -8.197], [-6.477, 1.804, -8.026], [-4.827, 4.672, -8.019], [-8.13, 4.676, -8.003], [-1.628, 2.862, -7.677], [-4.837, 2.767, -7.485], [-8.118, 2.765, -7.485], [-3.179, 0.052, -7.514], [-0.065, 0.049, -7.5], [-6.475, 5.55, -7.4], [-6.477, -0.015, -5.451], [-8.107, 2.796, -5.509], [-3.223, 0.012, -5.536], [-4.85, 2.797, -5.511], [-0.02, 0.012, -5.526], [-1.624, 2.82, -5.63], [-8.125, 4.671, -4.904], [-0.034, 1.886, -4.918], [-4.83, 4.671, -4.904], [-6.479, 1.875, -4.899], [-1.623, 4.655, -4.914], [-3.209, 1.883, -4.917], [-8.097, 4.675, -2.929], [0.0, 1.87, -2.929], [-4.858, 4.675, -2.929], [-6.478, 1.87, -2.929], [-1.619, 4.675, -2.929], [-3.239, 1.87, -2.929], [-6.478, 0.0, -2.296], [-8.097, 2.805, -2.296], [-3.239, 0.0, -2.296], [-4.858, 2.805, -2.296], [0.0, 0.0, -2.296], [-1.619, 2.805, -2.296], [-6.478, 0.0, -0.316], [-8.097, 2.805, -0.316], [-3.239, 0.0, -0.316], [-4.858, 2.805, -0.316], [0.0, 0.0, -0.316], [-1.619, 2.805, -0.316], [-8.097, 4.675, 0.316], [0.0, 1.87, 0.316], [-4.858, 4.675, 0.316], [-6.478, 1.87, 0.316], [-1.619, 4.675, 0.316], [-3.239, 1.87, 0.316], [-8.097, 4.675, 2.296], [0.0, 1.87, 2.296], [-4.858, 4.675, 2.296], [-6.478, 1.87, 2.296], [-1.619, 4.675, 2.296], [-3.239, 1.87, 2.296], [-6.478, 0.0, 2.929], [-8.097, 2.805, 2.929], [-3.239, 0.0, 2.929], [-4.858, 2.805, 2.929], [0.0, 0.0, 2.929], [-1.619, 2.805, 2.929], [-6.479, 0.0, 4.91], [-8.101, 2.796, 4.916], [-3.229, -0.003, 4.912], [-4.857, 2.796, 4.915], [-0.013, -0.003, 4.912], [-1.621, 2.806, 4.909], [-8.105, 4.675, 5.506], [-0.012, 1.865, 5.532], [-4.853, 4.675, 5.505], [-6.479, 1.868, 5.534], [-1.621, 4.664, 5.554], [-3.23, 1.865, 5.532], [-4.851, 4.683, 7.484], [-8.11, 4.683, 7.486], [-3.224, 1.865, 7.517], [-0.022, 1.865, 7.518], [-1.622, 4.649, 7.542], [-6.481, 1.872, 7.531], [-8.126, 2.82, 8.09], [-4.836, 2.821, 8.091], [-6.48, 5.582, 8.1], [-3.241, -0.003, 8.144], [-0.005, -0.003, 8.144], [-1.623, 2.788, 8.203], [-8.109, 2.83, 10.08], [-4.856, 2.832, 10.079], [-6.482, 5.59, 10.088], [-3.243, -0.006, 10.117], [-9.722, -0.006, 10.12], [-6.482, 1.87, 10.484], [-1.625, 2.758, 10.209], [-1.626, 4.665, 10.782], [-9.677, 1.857, 10.838], [-3.291, 1.856, 10.837], [-4.864, 4.684, 10.876], [-8.098, 4.684, 10.87], [-3.992, 3.332, 13.088], [-8.856, 0.539, 13.082], [-8.967, 3.33, 13.08], [-4.098, 0.536, 13.086], [-6.481, 4.622, 13.124], [-1.622, 4.806, 13.372], [-6.474, 1.882, 13.682], [-1.625, 1.96, 13.707], [-4.109, 4.709, 16.471], [-8.943, 4.714, 16.492], [-8.962, 1.912, 15.85], [-4.089, 1.905, 15.867], [-1.668, 3.303, 16.252], [-6.527, 3.321, 16.157], [-1.667, 0.484, 16.199], [-6.528, 0.509, 16.193], [-4.074, 3.328, 19.061], [-8.934, 3.344, 19.092], [-4.078, 0.525, 19.065], [-8.93, 0.533, 19.085], [-1.633, 4.744, 19.053], [-6.505, 4.738, 19.045], [-1.641, 1.932, 19.144], [-6.507, 1.939, 19.021], [-3.856, 4.773, 22.066], [-8.724, 4.816, 22.331], [-3.876, 2.012, 21.802], [-8.742, 1.998, 21.89], [-1.44, 3.406, 21.928], [-6.343, 3.397, 21.898], [-1.464, 0.608, 21.933], [-6.345, 0.588, 21.836]]}}, {"contact_face": "(100)", "contact_strains_percent": [-5.8, -7.0], "area_angstrom2": 54.5, "formula": "Au42In15O54Zn54", "electron_barrier_eV": -0.08, "hole_barrier_eV": 2.58, "interface_energy_J_per_m2": 0.41, "rough_electron_barrier_at_the_opposite_face_eV": 0.92, "k_mesh": [6, 4, 1], "largest_force_eV_per_angstrom": 0.097, "relaxation_settled": true, "thickest_mixed_layer_angstrom": 0.0, "contact_atoms": 57, "contact_atoms_over_3.6_angstrom_from_the_semiconductors": 44, "structure_from_the_learned_potential": {"lattice_angstrom": [[0.0, 5.61, 0.0], [-9.716, 0.0, 0.0], [-1.488, 2.192, 44.266]], "species": ["Au", "Au", "Au", "Au", "Au", "Au", "In", "In", "Au", "Au", "Au", "Au", "Au", "Au", "In", "In", "In", "O", "O", "O", "O", "O", "O", "Zn", "Zn", "Zn", "Zn", "Zn", "Zn", "O", "O", "O", "O", "O", "O", "Zn", "Zn", "Zn", "Zn", "Zn", "Zn", "O", "O", "O", "O", "O", "O", "Zn", "Zn", "Zn", "Zn", "Zn", "Zn", "O", "O", "O", "O", "O", "O", "Zn", "Zn", "Zn", "Zn", "Zn", "Zn", "O", "O", "O", "O", "O", "O", "Zn", "Zn", "Zn", "Zn", "Zn", "Zn", "O", "O", "O", "O", "O", "O", "Zn", "Zn", "Zn", "Zn", "Zn", "Zn", "O", "O", "O", "O", "O", "O", "Zn", "Zn", "Zn", "Zn", "Zn", "Zn", "O", "O", "O", "O", "O", "O", "Zn", "Zn", "Zn", "Zn", "Zn", "Zn", "O", "O", "O", "Zn", "O", "O", "O", "Zn", "Zn", "Zn", "Zn", "Zn", "Au", "Au", "Au", "Au", "Au", "Au", "In", "In", "In", "In", "Au", "Au", "Au", "Au", "Au", "Au", "In", "In", "Au", "Au", "Au", "Au", "Au", "Au", "In", "In", "Au", "Au", "Au", "Au", "Au", "Au", "In", "In", "Au", "Au", "Au", "Au", "Au", "Au"], "cartesian_positions_angstrom": [[-3.313, 2.562, -17.085], [-5.738, 1.175, -16.91], [-5.736, 3.962, -16.918], [-8.163, 2.582, -16.976], [-0.84, 1.156, -16.829], [-0.869, 3.943, -16.736], [-3.318, 5.339, -16.449], [-8.166, 5.38, -16.311], [-2.342, 1.85, -14.508], [-6.601, 4.314, -14.074], [-6.512, 1.482, -14.085], [-1.431, 4.278, -13.85], [-4.094, 5.488, -13.745], [-8.968, 0.307, -13.634], [-4.444, 2.866, -12.991], [-8.736, 2.993, -12.978], [-1.569, 0.838, -12.105], [-4.784, 2.842, -10.867], [-8.194, 2.879, -10.862], [-3.085, 0.018, -10.724], [-1.616, 2.583, -10.702], [-0.139, 5.634, -10.621], [-6.472, 0.061, -10.705], [-6.502, 1.925, -10.287], [-4.852, 4.769, -10.256], [-8.089, 4.78, -10.219], [-1.627, 4.434, -10.019], [-3.333, 1.854, -9.967], [-9.616, 1.883, -9.931], [-6.482, 1.926, -8.261], [-4.842, 4.684, -8.237], [-8.103, 4.686, -8.205], [-1.626, 4.612, -8.077], [-3.268, 1.861, -8.049], [-9.691, 1.868, -8.014], [-6.47, 0.041, -7.636], [-9.706, 5.564, -7.495], [-4.909, 2.85, -7.521], [-3.257, 5.567, -7.493], [-8.046, 2.851, -7.5], [-1.629, 2.757, -7.42], [-6.474, 0.012, -5.619], [-8.082, 2.816, -5.532], [-3.247, -0.006, -5.524], [-4.873, 2.816, -5.548], [0.005, -0.007, -5.522], [-1.624, 2.795, -5.472], [-8.074, 4.688, -4.91], [0.02, 1.866, -4.903], [-4.882, 4.683, -4.91], [-6.476, 1.856, -4.909], [-1.621, 4.68, -4.895], [-3.265, 1.866, -4.902], [-8.097, 4.675, -2.929], [0.0, 1.87, -2.929], [-4.858, 4.675, -2.929], [-6.478, 1.87, -2.929], [-1.619, 4.675, -2.929], [-3.239, 1.87, -2.929], [-6.478, 0.0, -2.296], [-8.097, 2.805, -2.296], [-3.239, 0.0, -2.296], [-4.858, 2.805, -2.296], [0.0, 0.0, -2.296], [-1.619, 2.805, -2.296], [-6.478, 0.0, -0.316], [-8.097, 2.805, -0.316], [-3.239, 0.0, -0.316], [-4.858, 2.805, -0.316], [0.0, 0.0, -0.316], [-1.619, 2.805, -0.316], [-8.097, 4.675, 0.316], [0.0, 1.87, 0.316], [-4.858, 4.675, 0.316], [-6.478, 1.87, 0.316], [-1.619, 4.675, 0.316], [-3.239, 1.87, 0.316], [-8.097, 4.675, 2.296], [0.0, 1.87, 2.296], [-4.858, 4.675, 2.296], [-6.478, 1.87, 2.296], [-1.619, 4.675, 2.296], [-3.239, 1.87, 2.296], [-6.478, 0.0, 2.929], [-8.097, 2.805, 2.929], [-3.239, 0.0, 2.929], [-4.858, 2.805, 2.929], [0.0, 0.0, 2.929], [-1.619, 2.805, 2.929], [-6.479, -0.006, 4.922], [-8.106, 2.806, 4.916], [-3.238, -0.005, 4.922], [-4.859, 2.809, 4.917], [-0.0, 0.006, 4.916], [-1.611, 2.806, 4.917], [-8.107, 4.672, 5.523], [-0.001, 1.865, 5.543], [-4.859, 4.675, 5.53], [-6.485, 1.872, 5.5], [-1.611, 4.672, 5.522], [-3.233, 1.873, 5.5], [-6.49, 1.881, 7.494], [-3.228, 1.88, 7.494], [-1.602, 4.669, 7.519], [-8.115, 4.669, 7.52], [-9.716, 1.852, 7.543], [-4.859, 4.684, 7.542], [-3.209, 0.018, 8.07], [-6.509, 0.018, 8.07], [-4.86, 2.781, 8.073], [-1.616, 2.804, 8.127], [-8.101, 2.804, 8.129], [-0.001, 5.598, 8.171], [-4.862, 2.794, 10.082], [-3.229, 0.028, 10.079], [-6.492, 0.029, 10.079], [-4.861, 4.683, 10.43], [-1.622, 2.803, 10.118], [-8.098, 2.804, 10.12], [-0.002, 5.571, 10.184], [-0.002, 1.858, 10.766], [-8.068, 4.667, 10.814], [-1.655, 4.665, 10.814], [-3.248, 1.882, 10.826], [-6.478, 1.88, 10.834], [-2.382, 0.493, 13.1], [-2.472, 3.331, 13.098], [-7.341, 0.496, 13.104], [-7.254, 3.325, 13.1], [-4.859, 1.811, 13.112], [-0.008, 1.968, 13.369], [-4.872, 4.673, 13.783], [-0.009, 4.738, 13.803], [-2.638, 1.898, 15.747], [-7.473, 1.906, 15.801], [-5.044, 3.296, 16.335], [-5.04, 0.513, 16.315], [-0.184, 3.291, 16.312], [-7.47, 4.715, 16.139], [-2.614, 4.701, 16.197], [-0.193, 0.507, 16.351], [-1.379, 4.741, 18.991], [-6.237, 4.744, 18.918], [-3.797, 0.552, 19.042], [-8.66, 0.552, 19.037], [-1.384, 1.94, 18.781], [-6.232, 1.939, 18.891], [-3.796, 3.325, 19.055], [-8.659, 3.327, 19.027], [-4.777, 1.952, 22.254], [-9.639, 1.958, 22.295], [-2.349, 0.571, 21.672], [-7.212, 0.571, 21.644], [-4.782, 4.761, 21.612], [-9.639, 4.761, 21.627], [-2.352, 3.346, 21.696], [-7.212, 3.345, 21.654], [-1.436, 4.777, 24.214], [-6.299, 4.78, 24.179], [-3.836, 0.566, 24.748], [-8.698, 0.566, 24.726], [-1.4, 1.958, 25.002], [-6.255, 1.986, 24.876], [-3.826, 3.373, 24.713], [-8.709, 3.378, 24.731]]}, "structure_relaxed_in_r2scan": {"lattice_angstrom": [[0.0, 5.61, 0.0], [-9.716, 0.0, 0.0], [-1.407, 2.29, 44.216]], "species": ["Au", "Au", "Au", "Au", "Au", "Au", "In", "In", "Au", "Au", "Au", "Au", "Au", "Au", "In", "In", "In", "O", "O", "O", "O", "O", "O", "Zn", "Zn", "Zn", "Zn", "Zn", "Zn", "O", "O", "O", "O", "O", "O", "Zn", "Zn", "Zn", "Zn", "Zn", "Zn", "O", "O", "O", "O", "O", "O", "Zn", "Zn", "Zn", "Zn", "Zn", "Zn", "O", "O", "O", "O", "O", "O", "Zn", "Zn", "Zn", "Zn", "Zn", "Zn", "O", "O", "O", "O", "O", "O", "Zn", "Zn", "Zn", "Zn", "Zn", "Zn", "O", "O", "O", "O", "O", "O", "Zn", "Zn", "Zn", "Zn", "Zn", "Zn", "O", "O", "O", "O", "O", "O", "Zn", "Zn", "Zn", "Zn", "Zn", "Zn", "O", "O", "O", "O", "O", "O", "Zn", "Zn", "Zn", "Zn", "Zn", "Zn", "O", "O", "O", "Zn", "O", "O", "O", "Zn", "Zn", "Zn", "Zn", "Zn", "Au", "Au", "Au", "Au", "Au", "Au", "In", "In", "In", "In", "Au", "Au", "Au", "Au", "Au", "Au", "In", "In", "Au", "Au", "Au", "Au", "Au", "Au", "In", "In", "Au", "Au", "Au", "Au", "Au", "Au", "In", "In", "Au", "Au", "Au", "Au", "Au", "Au"], "cartesian_positions_angstrom": [[-3.358, 2.492, -17.078], [-5.773, 1.084, -16.911], [-5.786, 3.87, -16.882], [-8.232, 2.476, -16.51], [-0.919, 1.054, -16.833], [-0.929, 3.855, -16.693], [-3.394, 5.257, -16.305], [-8.233, 5.293, -16.358], [-2.29, 1.847, -14.504], [-6.575, 4.367, -14.15], [-6.536, 1.552, -14.203], [-1.488, 4.361, -13.893], [-4.156, 5.607, -13.549], [-8.887, 0.238, -13.471], [-4.443, 2.9, -13.04], [-8.738, 2.998, -13.024], [-1.528, 0.855, -12.088], [-4.768, 2.861, -10.867], [-8.169, 2.892, -10.858], [-3.058, 0.038, -10.694], [-1.598, 2.591, -10.678], [-0.134, 5.65, -10.56], [-6.456, 0.077, -10.632], [-6.482, 1.956, -10.311], [-4.825, 4.778, -10.275], [-8.084, 4.786, -10.235], [-1.615, 4.438, -10.009], [-3.329, 1.875, -9.967], [-9.581, 1.907, -9.924], [-6.472, 1.942, -8.249], [-4.826, 4.69, -8.226], [-8.1, 4.691, -8.19], [-1.621, 4.618, -8.056], [-3.261, 1.871, -8.036], [-9.68, 1.882, -7.998], [-6.46, 0.051, -7.672], [-9.699, 5.576, -7.507], [-4.9, 2.861, -7.523], [-3.249, 5.58, -7.497], [-8.033, 2.86, -7.497], [-1.621, 2.762, -7.419], [-6.47, 0.014, -5.621], [-8.076, 2.818, -5.517], [-3.243, -0.005, -5.516], [-4.868, 2.818, -5.537], [0.009, -0.006, -5.518], [-1.619, 2.795, -5.46], [-8.066, 4.695, -4.923], [0.025, 1.867, -4.913], [-4.882, 4.688, -4.922], [-6.47, 1.854, -4.92], [-1.616, 4.682, -4.905], [-3.261, 1.868, -4.91], [-8.097, 4.675, -2.929], [0.0, 1.87, -2.929], [-4.858, 4.675, -2.929], [-6.478, 1.87, -2.929], [-1.619, 4.675, -2.929], [-3.239, 1.87, -2.929], [-6.478, 0.0, -2.296], [-8.097, 2.805, -2.296], [-3.239, 0.0, -2.296], [-4.858, 2.805, -2.296], [0.0, 0.0, -2.296], [-1.619, 2.805, -2.296], [-6.478, 0.0, -0.316], [-8.097, 2.805, -0.316], [-3.239, 0.0, -0.316], [-4.858, 2.805, -0.316], [0.0, 0.0, -0.316], [-1.619, 2.805, -0.316], [-8.097, 4.675, 0.316], [0.0, 1.87, 0.316], [-4.858, 4.675, 0.316], [-6.478, 1.87, 0.316], [-1.619, 4.675, 0.316], [-3.239, 1.87, 0.316], [-8.097, 4.675, 2.296], [0.0, 1.87, 2.296], [-4.858, 4.675, 2.296], [-6.478, 1.87, 2.296], [-1.619, 4.675, 2.296], [-3.239, 1.87, 2.296], [-6.478, 0.0, 2.929], [-8.097, 2.805, 2.929], [-3.239, 0.0, 2.929], [-4.858, 2.805, 2.929], [0.0, 0.0, 2.929], [-1.619, 2.805, 2.929], [-6.485, -0.008, 4.913], [-8.112, 2.803, 4.91], [-3.241, -0.008, 4.914], [-4.863, 2.805, 4.908], [-0.004, 0.001, 4.907], [-1.613, 2.803, 4.909], [-8.112, 4.671, 5.538], [-0.005, 1.859, 5.556], [-4.864, 4.673, 5.539], [-6.489, 1.87, 5.511], [-1.613, 4.67, 5.536], [-3.236, 1.872, 5.51], [-6.498, 1.877, 7.488], [-3.239, 1.882, 7.486], [-1.611, 4.669, 7.517], [-8.126, 4.671, 7.52], [-9.727, 1.844, 7.539], [-4.87, 4.676, 7.529], [-3.224, 0.017, 8.091], [-6.513, 0.015, 8.104], [-4.87, 2.777, 8.109], [-1.626, 2.802, 8.155], [-8.11, 2.801, 8.151], [-0.012, 5.595, 8.212], [-4.884, 2.785, 10.092], [-3.252, 0.03, 10.071], [-6.499, 0.02, 10.088], [-4.869, 4.674, 10.499], [-1.631, 2.797, 10.123], [-8.12, 2.797, 10.118], [-0.024, 5.568, 10.212], [-0.015, 1.86, 10.809], [-8.078, 4.66, 10.844], [-1.689, 4.662, 10.839], [-3.263, 1.881, 10.87], [-6.503, 1.877, 10.875], [-2.442, 0.533, 13.069], [-2.57, 3.365, 13.058], [-7.429, 0.535, 13.075], [-7.311, 3.351, 13.085], [-4.928, 1.814, 13.128], [-0.081, 2.02, 13.406], [-4.95, 4.695, 13.749], [-0.079, 4.778, 13.768], [-2.591, 1.916, 16.055], [-7.445, 1.916, 16.123], [-5.001, 3.322, 16.303], [-5.0, 0.521, 16.286], [-0.146, 3.315, 16.312], [-7.43, 4.725, 15.864], [-2.582, 4.72, 15.864], [-0.151, 0.499, 16.356], [-1.36, 4.743, 19.071], [-6.204, 4.741, 18.943], [-3.765, 0.545, 19.05], [-8.625, 0.54, 19.007], [-1.358, 1.941, 18.762], [-6.203, 1.936, 18.819], [-3.765, 3.332, 19.056], [-8.626, 3.336, 19.004], [-4.741, 1.951, 22.19], [-9.573, 1.957, 22.236], [-2.288, 0.572, 21.728], [-7.16, 0.568, 21.64], [-4.73, 4.761, 21.637], [-9.586, 4.761, 21.669], [-2.295, 3.347, 21.742], [-7.159, 3.344, 21.646], [-1.405, 4.763, 24.307], [-6.303, 4.768, 24.197], [-3.828, 0.554, 24.631], [-8.691, 0.548, 24.687], [-1.387, 1.94, 25.005], [-6.246, 1.965, 24.908], [-3.822, 3.358, 24.616], [-8.698, 3.359, 24.692]]}}], "notes_on_the_results": {"notes": ["at electron barriers under 0.37 eV the Fermi level is inside r²SCAN's own conduction band, whose electrons may hold the barrier up"]}, "run_times": ["structure search with the learned potential PET-MAD, 2 runs (149 to 165 atoms): 677 to 1,085 s each on 16 vCPUs (AMD EPYC).", "r²SCAN relaxation in our DFT code, 2 runs (149 to 165 atoms): 343 to 619 s each on 16 vCPUs (AMD EPYC, Intel Xeon).", "r²SCAN single point in our DFT code (149 atoms): 2,498 s on 16 vCPUs (Intel Xeon).", "r²SCAN single point in our DFT code (165 atoms): 245 s on 60 vCPUs (AMD EPYC)."]}